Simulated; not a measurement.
{"formula": "C16H28N2O16S2", "space_group": "P-1", "property": "band gap", "method": {"name": "HSE06, without phonons or spin–orbit coupling, but for the values that name the coupling", "program": "dft", "known_error": "In our tests on crystals of molecules or rare-gas atoms, HSE06's gap was 2 to 4.6 eV narrower than our G₀W₀'s and 3.8 narrower than one measured band gap, though 0.3 above one edge of absorption."}, "notes": ["Coordinates of k are in the reciprocal axes of the conventional cell."], "caution": "The crystal's structure or ground state is in some doubt; see the notes after the results.", "values": {"band_gap_eV": 4.03, "gap_type": "indirect", "valence_top_at": "zone-boundary point k = (0.5, 0, 0)", "conduction_bottom_at": "zone-boundary point k = (0.5, 0.5, 0)", "least_direct_gap_eV": 4.13, "least_direct_gap_at": "zone-boundary point k = (0.5, 0.5, 0)", "band_gap_with_spin_orbit_eV": 4.03}, "structure": {"cell": {"a": 6.888, "b": 7.008, "c": 12.32, "alpha": 86.51, "beta": 75.97, "gamma": 79.49}, "sites": [["C", "2i", -0.0009, 0.2522, 0.4705], ["C", "2i", 0.0545, 0.7571, 0.6308], ["C", "2i", 0.0914, 0.1779, 0.2745], ["C", "2i", 0.1555, 0.6808, 0.4286], ["C", "2i", 0.2037, 0.1937, 0.4766], ["C", "2i", 0.2951, 0.1222, 0.2798], ["C", "2i", 0.3509, 0.1302, 0.3796], ["C", "2i", 0.4421, 0.6023, 0.0118], ["H", "2i", 0.1342, 0.2426, 0.6302], ["H", "2i", 0.1382, 0.2789, 0.9305], ["H", "2i", 0.2127, 0.7153, 0.6325], ["H", "2i", 0.1798, 0.51, 0.1087], ["H", "2i", 0.1955, 0.7411, 0.1271], ["H", "2i", 0.2092, 0.1169, 0.8411], ["H", "2i", 0.3596, 0.6275, 0.7654], ["H", "2i", 0.3374, 0.4066, 0.7853], ["H", "2i", 0.3385, 0.5634, 0.183], ["H", "2i", 0.3727, 0.6619, 0.9436], ["H", "2i", 0.4091, 0.0684, 0.2058], ["H", "2i", 0.4344, 0.5737, 0.3711], ["H", "2i", 0.4583, 0.3011, 0.9749], ["H", "2i", 0.5068, 0.082, 0.3853], ["O", "2i", 0.0376, 0.3377, 0.0825], ["O", "2i", 0.1128, 0.6794, 0.3366], ["O", "2i", 0.1519, -0.0089, 0.0905], ["O", "2i", 0.1979, 0.8659, 0.8165], ["O", "2i", 0.1927, 0.2564, 0.8508], ["O", "2i", 0.2603, 0.1954, 0.5725], ["O", "2i", 0.339, 0.6222, 0.4436], ["O", "2i", 0.4332, 0.4957, 0.75], ["N", "2i", 0.2781, 0.6024, 0.1144], ["S", "2i", 0.0169, 0.1571, 0.149]], "relaxed_in": "r²SCAN+rVV10", "starting_structure": "a measured one from the Crystallography Open Database"}, "ground_state": {"method": "r²SCAN+rVV10", "program": "dft", "energy_above_hull_meV_per_atom": 126, "band_gap_eV": 3.21, "magnetic_order": "none"}, "notes_on_the_results": {"notes": ["Spin–orbit coupling doesn't change the gap in r²SCAN on this structure, and so is taken not to change HSE06's.", "The remaining notes are on the crystal's structure and ground state.", "The crystal's relaxation moved far from the starting structure.", "Its volume ends 7% smaller than in the measured structure from which it began. The calculation leaves out thermal and zero-point expansion."]}, "run_times": {"this_property": ["HSE06 single point with band energies (64 atoms, 12 k-points, bands at 6 k-points): 45 s on 16 vCPUs (Intel Xeon).", "r²SCAN single point, 2 runs (64 atoms): 11 s (24 k-points) and 35 s (80 k-points) on 16 vCPUs.", "r²SCAN single point with band energies, 2 runs (64 atoms, 24 k-points): 46 s (bands at 30 k-points) and 57 s (bands at 105 k-points) on 16 vCPUs (Intel Xeon).", "r²SCAN+SOC single point with band energies (64 atoms, 24 k-points, with a search for the band edges over many further k-points): 27 s on 16 vCPUs (AMD EPYC).", "Together these used 59 vCPU-minutes.", "Of these, the runs added for a study of the band edges with spin–orbit coupling (methods run: r²SCAN, r²SCAN+SOC) used 47 vCPU-minutes.", "A calculation may also rest on runs that weren't added for it."]}}